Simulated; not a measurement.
{"material": "amorphous Ti₅₄Zr₃₃Ta₁₃ oxide", "family": "amorphous high-κ oxides", "design": {"base": "Ti", "second": "Ta", "second_percent": 13, "third": "Zr", "third_percent": 33, "fourth": null, "fourth_percent": 0, "nitrogen": 0}, "nominal_atomic_percent": {"O": 67.37, "Ta": 4.24, "Ti": 17.62, "Zr": 10.77}, "method": "One cell of this glass, which learned potentials quenched from the melt and DFT then relaxed. One cell's values scatter about the glass's. Springs kept the hot anions from pairing. So fast a quench leaves more disorder than a real glass has, and the composition may really crystallise or unmix. VASP then calculated the cells in r²SCAN+rVV10 at one k-point, without spin. A cell counts as relaxed if no force is over 0.15 eV/Å. A learned potential proposes how the ions follow a strain or a field, and directions in which it slides are pinned. That can leave one cell's modulus a fifth too high. The moduli are Voigt's averages, an upper bound. Neighbours are counted within 1.32 times the cation's usual distance to its three nearest anions, and their means are over the cations. The mean bond length averages each kind of bond's median. The formation energy is from the elements' crystals and molecules, whose runs had their own cutoff and k-meshes, with no correction. The electrons' responses are plain r²SCAN's. The spectrum is of independent electrons on a finer mesh, with the empty bands raised by HSE06's shift. Tauc's line is fitted where α is 30,000 to 200,000 per cm, and no gap is given where it ends well below the cells' lowest transitions. The index is at 633 nm, from ε∞ in a finite field, with that spectrum's dispersion.", "check_against_measurements": {"summary": "Against measurements on dense films and bulk glasses of oxides and oxynitrides, this method's mean error, and its root-mean-square error in a change, were: density 1% low and 5% (45 cases); Young's modulus 18% low and 21% (29 cases); index 1% high and 3% (34 cases); dielectric constant κ 3% low and 37% (76 cases); Tauc gap 13% low and 23% (31 cases, and 1 with no value). Over amorphous materials of all sorts, they were 1% high and 2% for 50 bond lengths, and 1% high and 13% for 53 coordination numbers. No formation energy or thermal conductivity was compared.", "properties": {"density": {"bar": "met", "least_change_taken_as_resolved": "12%"}, "Young's modulus": {"bar": "missed, with an error in a change of 21% (23% among films), against a bar of 11% and 64% for predicting no change", "least_change_taken_as_resolved": "26%"}, "refractive index": {"bar": "missed, with an error in a change of 4.1% among films, against a bar of 3.5% and 19% for predicting no change", "least_change_taken_as_resolved": "7%"}, "dielectric constant κ": {"bar": "missed, with an error in a change of 37% (45% among films), against a bar of 15% and 90% for predicting no change", "least_change_taken_as_resolved": "57%"}, "Tauc gap": {"bar": "missed, with an error in a change of 23%, against a bar of 9% and 39% for predicting no change", "least_change_taken_as_resolved": "26%"}, "mean bond length": {"bar": "missed, with an error in a change of 2.7% among films, against a bar of 2% and 22% for predicting no change", "least_change_taken_as_resolved": "4%"}, "mean coordination number": {"bar": "missed, with an error in a change of 13% (15% among films), against a bar of 10% and 69% for predicting no change", "least_change_taken_as_resolved": "17%"}}}, "known_limit": "In the comparison with measurements, five of nine films with much La or Zr had a calculated κ of 1.6 to 1.8 times the measured one, though two of LaLuO₃ had a third too little. So a rise in κ that comes from adding either may not be real.", "atoms_in_the_cell": {"O": 68, "Ta": 4, "Ti": 18, "Zr": 11}, "density_g_per_cm3": 5.268, "youngs_modulus_gpa": 145.019, "mean_coordination": 6.212, "mean_bond_length_angstrom": 2.032, "formation_energy_ev_per_atom": -3.39, "static_dielectric_constant": 28.212, "refractive_index": 2.348, "tauc_gap_ev": 4.096, "bulk_modulus_gpa": 136.88, "shear_modulus_gpa": 54.789, "electronic_dielectric_constant": 5.236, "hse06_gap_between_levels_at_gamma_ev": 3.937, "failures": [], "structure_from_the_learned_potential": {"cubic_cell_side_angstrom": 10.541, "positions_angstrom": {"O": [[1.694, 2.598, 6.313], [4.727, 9.958, 4.698], [2.461, 8.588, 10.104], [1.594, 8.753, 7.628], [5.745, 5.966, 10.336], [0.138, 7.693, 0.182], [8.575, 1.158, 1.98], [5.832, 1.313, 9.553], [1.562, 8.317, 2.19], [5.048, 3.145, 0.687], [7.524, 8.413, 6.576], [9.357, 2.107, 4.942], [8.347, 5.009, 9.662], [0.489, 5.722, 1.977], [5.616, 1.359, 2.618], [5.735, 6.79, 7.414], [3.504, 6.24, 1.705], [0.875, 6.276, 7.775], [2.681, 5.096, 6.691], [0.436, 0.297, 1.758], [6.586, 8.938, 3.446], [9.841, 8.325, 8.511], [7.397, 4.413, 5.206], [6.056, 4.437, 8.1], [8.504, 7.351, 1.29], [7.088, 6.823, 4.817], [8.772, 10.235, 5.23], [10.078, 7.575, 5.846], [0.977, 0.942, 4.328], [10.253, 0.422, 7.078], [2.037, 2.617, 8.906], [4.634, 6.938, 4.194], [3.364, 1.274, 0.687], [9.4, 8.868, 3.026], [0.159, 3.204, 2.795], [3.383, 6.872, 8.763], [8.078, 2.878, 7.473], [5.402, 9.871, 7.221], [7.977, 0.002, 7.77], [6.66, 1.591, 5.851], [9.212, 6.448, 3.622], [4.027, 1.885, 4.718], [10.327, 2.902, 0.148], [3.665, 4.362, 8.934], [7.403, 3.749, 1.362], [5.091, 4.167, 3.029], [8.315, 1.838, 9.954], [10.318, 4.624, 5.36], [3.716, 7.805, 6.392], [1.25, 5.183, 10.05], [7.402, 7.87, 9.316], [8.663, 9.98, 10.397], [4.106, 8.777, 1.745], [4.571, 2.383, 7.159], [8.377, 5.971, 7.247], [5.049, 8.843, 9.597], [2.068, 8.812, 4.645], [6.535, 6.151, 2.493], [2.951, 0.188, 6.454], [10.466, 3.655, 8.121], [4.933, 4.544, 5.772], [1.973, 6.328, 4.204], [6.333, 10.183, 0.962], [2.492, 3.553, 1.411], [2.425, 3.559, 4.078], [3.23, 0.377, 8.882], [3.143, 0.326, 2.823], [0.728, 0.363, 9.841]], "Ta": [[7.087, 6.077, 8.65], [0.511, 2.983, 4.565], [8.854, 5.794, 5.4], [9.187, 9.06, 6.76]], "Ti": [[5.762, 5.464, 4.174], [4.269, 5.523, 7.669], [2.956, 7.295, 3.067], [9.088, 3.418, 9.225], [1.576, 4.477, 8.464], [1.05, 7.592, 9.022], [4.925, 0.833, 6.077], [8.568, 1.306, 6.497], [5.984, 4.742, 1.332], [7.789, 7.573, 3.002], [8.959, 8.257, 10.253], [2.575, 10.481, 4.582], [6.437, 3.391, 6.57], [3.27, 3.365, 5.681], [10.481, 7.38, 2.09], [0.878, 4.128, 1.164], [9.874, 1.026, 0.351], [5.347, 10.012, 2.498]], "Zr": [[3.622, 9.056, 8.099], [1.766, 7.138, 6.015], [5.651, 8.262, 5.595], [6.653, 10.057, 9.276], [6.799, 1.807, 0.942], [4.151, 7.321, 0.139], [3.995, 2.317, 9.538], [1.513, 0.981, 7.869], [9.651, 0.287, 3.436], [3.786, 2.421, 2.508], [2.19, 10.17, 0.913]]}}, "structure_relaxed_by_dft": {"cubic_cell_side_angstrom": 10.504, "positions_angstrom": {"O": [[1.672, 2.605, 6.28], [4.692, 9.914, 4.696], [2.465, 8.538, 10.079], [1.564, 8.743, 7.635], [5.744, 5.939, 10.292], [0.163, 7.717, 0.226], [8.534, 1.167, 1.97], [5.801, 1.31, 9.517], [1.62, 8.291, 2.204], [5.033, 3.138, 0.692], [7.5, 8.397, 6.568], [9.315, 2.102, 4.911], [8.327, 4.992, 9.638], [0.568, 5.722, 1.973], [5.602, 1.347, 2.622], [5.704, 6.776, 7.374], [3.53, 6.131, 1.676], [0.864, 6.26, 7.741], [2.661, 5.07, 6.665], [0.431, 0.294, 1.748], [6.563, 8.907, 3.453], [9.802, 8.269, 8.499], [7.351, 4.403, 5.179], [6.029, 4.429, 8.069], [8.478, 7.277, 1.274], [7.096, 6.806, 4.798], [8.728, 10.186, 5.191], [10.016, 7.535, 5.829], [0.984, 0.99, 4.273], [10.225, 0.402, 7.019], [2.021, 2.604, 8.875], [4.645, 6.89, 4.18], [3.348, 1.272, 0.706], [9.365, 8.846, 2.982], [0.129, 3.214, 2.759], [3.356, 6.849, 8.706], [8.032, 2.863, 7.438], [5.391, 9.848, 7.208], [7.971, 0.024, 7.746], [6.624, 1.584, 5.81], [9.215, 6.436, 3.587], [3.989, 1.872, 4.689], [10.287, 2.892, 0.125], [3.643, 4.355, 8.901], [7.394, 3.735, 1.366], [5.092, 4.127, 3.028], [8.276, 1.821, 9.907], [10.294, 4.626, 5.34], [3.677, 7.803, 6.337], [1.223, 5.209, 9.995], [7.377, 7.851, 9.283], [8.626, 9.942, 10.376], [4.152, 8.647, 1.763], [4.559, 2.39, 7.115], [8.352, 5.941, 7.234], [5.032, 8.788, 9.555], [1.867, 8.87, 4.727], [6.522, 6.121, 2.494], [2.951, 0.199, 6.447], [10.425, 3.636, 8.065], [4.902, 4.527, 5.744], [1.983, 6.349, 4.186], [6.288, 10.141, 0.951], [2.481, 3.545, 1.387], [2.411, 3.566, 4.047], [3.208, 0.365, 8.883], [3.166, 0.256, 2.807], [0.709, 0.352, 9.797]], "Ta": [[7.068, 6.056, 8.636], [0.503, 2.993, 4.533], [8.841, 5.817, 5.392], [9.169, 9.055, 6.762]], "Ti": [[5.793, 5.407, 4.174], [4.252, 5.505, 7.62], [3.034, 7.209, 3.012], [9.05, 3.397, 9.169], [1.572, 4.467, 8.418], [1.051, 7.539, 9.027], [4.897, 0.809, 6.056], [8.496, 1.301, 6.441], [5.969, 4.722, 1.332], [7.779, 7.552, 2.985], [8.933, 8.222, 10.24], [2.543, 10.456, 4.576], [6.393, 3.382, 6.547], [3.248, 3.355, 5.657], [10.489, 7.37, 2.126], [0.87, 4.124, 1.154], [9.826, 1.026, 0.343], [5.317, 9.962, 2.507]], "Zr": [[3.596, 9.023, 8.073], [1.724, 7.147, 5.99], [5.635, 8.221, 5.586], [6.625, 10.009, 9.245], [6.769, 1.799, 0.952], [4.146, 7.266, 0.12], [3.973, 2.311, 9.518], [1.49, 0.964, 7.851], [9.618, 0.307, 3.42], [3.777, 2.417, 2.513], [2.174, 10.129, 0.908]]}}, "run_times": ["melt and quench on the learned potential PET-MAD-S 1.6 (with VASP's single points, to correct its pressure), 6 runs (98 to 102 atoms): 4,246 to 8,741 s each on 4 vCPUs (AMD EPYC).", "r²SCAN+rVV10 relaxation in VASP, 6 runs (98 to 102 atoms): 536 to 5,317 s each on 16 vCPUs (AMD EPYC, Intel Xeon).", "r²SCAN response to a field in VASP, 4 runs (98 to 101 atoms): 1,567 to 2,897 s each on 16 vCPUs (AMD EPYC).", "r²SCAN+rVV10 force constants in VASP, 4 runs (98 to 101 atoms): 576 to 1,031 s each on 16 vCPUs (AMD EPYC).", "r²SCAN+rVV10 elastic constants in VASP, 6 runs (98 to 102 atoms): 1,124 to 2,695 s each on 16 vCPUs (AMD EPYC).", "HSE06 levels in VASP, 4 runs (98 to 101 atoms): 230 to 385 s each on 16 vCPUs (AMD EPYC, Intel Xeon).", "r²SCAN optical spectrum in VASP, 4 runs (98 to 101 atoms): 812 to 1,403 s each on 16 vCPUs (AMD EPYC)."]}